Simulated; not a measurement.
{"formula": "Cu4TeSeS2", "space_group": "I-4", "property": "Bader charges", "method": {"name": "r²SCAN, with Bader's analysis of the density", "program": "our DFT code", "known_error": "In our tests on over 100 crystals, our DFT code's and VASP's mean charges of an element differed by 0.01 e in the median, and by about 0.3 e at most, in perchlorates, where our DFT code's match a calculation with all the electrons."}, "notes": ["A Bader charge is not an oxidation state: in a salt it's usually smaller, and in an alloy it also counts how the atoms share the space.", "Our own script averages the atoms' charges, and gives any maximum of the density on a bond between two like atoms of a non-metal or metalloid to those atoms.", "Electrons between the atoms, as in an electride, count as an atom's unless the density has a maximum there.", "The values leave out spin–orbit coupling."], "structure": {"cell": {"a": 5.393, "c": 10.806}, "sites": [["Cu", "8g", 0.214, 0.2355, 0.6315], ["Te", "2a", 0, 0, 0], ["Se", "2c", 0, 0.5, 0.25], ["S", "2b", 0, 0, 0.5], ["S", "2d", 0, 0.5, 0.75]], "relaxed_in": "r²SCAN", "starting_structure": "a calculated one from the Alexandria database"}, "values": {"mean_charges_e": {"Cu": 0.5, "Te": -0.05, "Se": -0.53, "S": -0.72}, "mean_basin_volumes_Å3": {"Cu": 13.8, "Te": 31.1, "Se": 25.9, "S": 22.5}}, "ground_state": {"method": "r²SCAN", "program": "our DFT code", "energy_above_hull_meV_per_atom": 19, "magnetic_order": "none"}, "run_times": {"this_property": ["Our DFT code, r²SCAN single point with Bader charges (8 atoms, 600 k-points): 41 s on 4 vCPUs (AMD EPYC)."]}}